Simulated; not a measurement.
{"formula": "NaMnCl3", "space_group": "R-3", "property": "altermagnetism and spin splitting", "method": {"name": "r²SCAN+U (U = 1.7 eV on Mn)", "program": "dft", "known_error": "Its classing of a given order agreed with a second analysis for all 137 antiferromagnets in our tests, so it is as sure as the calculated order and structure."}, "notes": ["These values belong to the calculated collinear order, which may well not be the real one, and another order would have others.", "The remaining notes are on the crystal's structure and ground state.", "In our tests on five chlorides and bromides, the gap in r²SCAN with a U was up to 1.5 eV too narrow.", "r²SCAN+U can choose the wrong magnetic order, or give one to a crystal that really has none."], "caution": "The crystal's structure or ground state is in some doubt; see the notes after the results.", "values": {"is_altermagnet": false, "largest_spin_moment_within_a_sphere_μB": 4.5}, "structure": {"cell": {"a": 6.601, "c": 18.607}, "sites": [["Na", "6c", 0, 0, 0.1471], ["Mn", "6c", 0, 0, 0.3405], ["Cl", "18f", 0.0111, 0.3707, 0.9222]], "relaxed_in": "r²SCAN+U (U = 1.7 eV on Mn)", "starting_structure": "a measured one from the Crystallography Open Database"}, "ground_state": {"method": "r²SCAN+U", "program": "dft", "energy_above_hull_meV_per_atom": 5, "magnetic_order": "antiferromagnetic", "kind_of_order_is_decided_in_this_method": false}, "notes_on_the_results": {"notes": ["In the calculated order, spins are parallel out to 3.82 Å, and opposed in all of the Mn–Mn pairs at 5.93 Å and in none at 6.60 Å. The real crystal's pattern can be another.", "It isn't an altermagnet, since a translation takes one spin's atoms to the other's, which makes the two spins' bands the same at every k-point. None of the orders that were searched is one.", "The remaining notes are on the crystal's structure and ground state.", "The magnetic order is undecided, since the lowest states are too close to rank with confidence."]}}